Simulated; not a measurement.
{"material": "ZrO2 with Zn on 3.12% of the cation sites and compensating vacancies on 1.56% of the O sites, as a (111) film at +2% biaxial strain", "series": ["ZrO2 with 1 X on cation sites and 1 anion vacancy, in a cell of 32 formula units, as a (111) film at +2% strain: the element X changes", "ZrO2 with 1 Zn on cation sites and 1 anion vacancy, in a cell of 32 formula units, as a (111) film: the strain changes"], "method": "Plane-wave PAW DFT in our DFT code, with static nuclei, in a neutral periodic cell of 32 formula units, Zr31ZnO63. Structures were searched with the learned potential PET-MAD, which also proposed the steps, and relaxed on r²SCAN+rVV10's forces at the k-point (¼, ¼, ¼). Values in r²SCAN, PBEsol and LDA are each relaxed again in that functional, on its own lattice, and HSE06's are single points on the r²SCAN+rVV10 structures. Energies, gaps and charges are taken on four k-points that include Γ, after a search for lower electronic states, which also tries spin in the main method, and in the others if the gap is narrow. A gap is between the last filled and the first empty level there, a defect's included. The smooth cutoff is centred at 570 eV, or 510 eV in HSE06. The film is a bulk cell with no surfaces, whose plane is held at this strain from the same composition's stress-free polar phase (positive is tensile). It can stretch and shear out of that plane. The polar phase's long axis is a, its polar and spacer layers alternate along b, and its polar axis is c. Space groups are those of the pure oxides. The starting state was tested for a plateau by relaxing its atoms further, towards 0.001 eV/Å, and then its cell if they moved, and any fall of over 0.5 meV per formula unit was kept. The reversed states and any minimum on a route weren't tested so. The cations are in one fixed quasi-random arrangement. Coordinations are Hoppe's effective ones, with their weighted bond lengths. The dopants' and vacancies' sites aren't searched again in the reversed state, so it can differ in energy. Uniform reversal is a climbing elastic band on which the rows of anions along c are held in step, as is the ions' net shift along a and b. The atoms are otherwise free. A barrier is its top over the starting state. That top wasn't tested for a second unstable direction, so a lower way may lie beside it. The polarisation is half the charge that a reversal moves along c, by Berry phases. Those phases, and the images' and the reversed state's energies, are at (¼, ¼, ¼). The steepest slope is the field along c at which the band's own path would run downhill throughout. Nothing is relaxed in a field, so it only estimates the intrinsic coercive field. Real films switch by nuclei and moving walls, at lower fields. The free path holds no atoms, and its barrier depends on the cell's size. It was searched with PET-MAD, on which its way between the saddles rests. The other methods have only the saddle that is highest in the main one.", "known_errors": ["The checks against measurements give mean differences, for r²SCAN+rVV10 unless another method is named. Our marks were set beforehand. A value's is in brackets, and changes between compositions or stresses have to be within 50% of their size, with 80% going the right way.", "The polarisation by the tetragonal route, against spontaneous ones inferred from Y-doped HfO2 films: 12% off on 3 values (mark 20%). This met our marks.", "That polarisation, against √3 times the remanent one of (111) HfO2 films with Ce, Y or Zr: 2.1 times as large on 5 values (mark 20%); the changes are 46% off; 2 of 2 go the right way. This missed our marks. A remanent value counts only the part of a film that is polar and switches.", "The steepest slope of a uniform reversal's energy against its polarisation, on the route where it's least, against the coercive fields along c of (111) HfO2 films with Ce, Y or Zr: 7.7 times as large on 5 values (mark 50%). This missed our marks. Films switch by nuclei and moving walls.", "Barriers have no measured values. Other dopants weren't checked, nor the effects of vacancies or strain.", "VASP's r²SCAN+rVV10 differs by 4% on 22 barriers (of 74 meV per formula unit on average).", "In undoped crystals, on 24 barriers (of 106 meV per formula unit on average), the differences from the RPA are 5% for r²SCAN+rVV10, 7% for r²SCAN, 5% for PBEsol, 9% for LDA and 12% for HSE06.", "The free path is searched twice, the second time harder, and the lower sound one is kept. ", "Our DFT code warns that the Berry phases' mesh is coarse, but 2×2×4 k-points changed 15 polarisations by 0.3% at most.", "Another quasi-random arrangement of the dopants changed 48 uniform barriers by 11% on average, and 37 meV per formula unit at most."], "starting_state": {"r²SCAN+rVV10": {"a_b_c_A": [5.319, 5.1, 5.122], "angles_deg": [91.5, 91.4, 91.2], "volume_per_cation_site_A3": 34.7, "by_element": {"Zn": {"coordination": 5.0, "bond_A": 2.098, "bader_charge_e": 1.36}, "Zr": {"coordination": 6.5, "bond_A": 2.149, "bader_charge_e": 2.69}, "O": {"coordination": 3.3, "bond_A": 2.149, "bader_charge_e": -1.34}}, "mean_anion_shifts_from_fluorite_A": {"tetragonal_along_a": 0.362, "polar_along_c": 0.243, "antipolar_along_c": 0.246}, "mean_stress_in_the_plane_GPa": 6.2}, "gap_eV": {"r²SCAN+rVV10": 3.87, "HSE06": 5.04}}, "uniform_reversal": {"by the tetragonal structure": {"motion": "The threefold oxygens go back through their fluorite sites, and the same layers end polar.", "barrier_meV_per_formula_unit": {"r²SCAN+rVV10": 16.0, "r²SCAN": 14.5, "HSE06": 13.5}, "polarisation_uC_per_cm2": {"r²SCAN+rVV10": 42.6, "r²SCAN": 40.0, "PBEsol": 43.6, "LDA": 45.7}, "steepest_slope_as_a_field_there_and_back_MV_per_cm": {"r²SCAN+rVV10": [5.4, 5.3], "r²SCAN": [5.6, 5.6], "PBEsol": [5.5, 5.7], "LDA": [5.2, 5.7]}, "reversed_state's_energy_meV_per_formula_unit": {"r²SCAN+rVV10": 5.6, "r²SCAN": 5.7, "PBEsol": 4.8, "LDA": 4.5}, "r²SCAN+rVV10": {"tetragonal_minimum": "yes", "polarisation_normal_to_the_film_uC_per_cm2": 24.3, "anions'_mean_travel_against_the_cations_A": 0.478, "effective_charge_of_an_anion_over_that_travel_e": -1.96, "images": {"charge_switched_uC_per_cm2": [0.0, 6.0, 12.2, 19.5, 25.9, 32.7, 37.4, 46.9, 56.7, 66.7, 72.8, 79.1, 85.3], "energy_meV_per_formula_unit": [0.0, 3.8, 10.9, 14.7, 11.9, 5.1, 1.1, 4.7, 11.8, 15.9, 14.0, 8.9, 5.6], "largest_force_left_eV_per_A": 0.03}}, "top": {"r²SCAN+rVV10": {"a_b_c_A": [5.276, 5.111, 5.124], "angles_deg": [91.4, 91.8, 91.6], "volume_per_cation_site_A3": 34.5, "by_element": {"Zn": {"coordination": 4.6, "bond_A": 2.064, "bader_charge_e": 1.37}, "Zr": {"coordination": 6.2, "bond_A": 2.137, "bader_charge_e": 2.69}, "O": {"coordination": 3.2, "bond_A": 2.137, "bader_charge_e": -1.34}}, "mean_anion_shifts_from_fluorite_A": {"tetragonal_along_a": 0.324, "polar_along_c": -0.127, "antipolar_along_c": -0.123}, "mean_stress_in_the_plane_GPa": 3.7}, "gap_eV": {"r²SCAN+rVV10": 4.22, "HSE06": 5.36}}}, "with the layers changing roles": {"motion": "The spacer layers turn polar as the polar ones turn into spacers. Halfway is the Pbcn structure, or the tetragonal one where the antipolar shift vanishes.", "barrier_meV_per_formula_unit": {"r²SCAN+rVV10": 25.8, "r²SCAN": 23.4, "PBEsol": 25.0, "HSE06": 23.9}, "polarisation_uC_per_cm2": {"r²SCAN+rVV10": 43.4, "r²SCAN": 40.6, "PBEsol": 43.9, "LDA": 46.2}, "steepest_slope_as_a_field_there_and_back_MV_per_cm": {"r²SCAN+rVV10": [5.8, 4.8], "r²SCAN": [5.5, 4.6], "PBEsol": [5.7, 4.9], "LDA": [7.3, 5.4]}, "reversed_state's_energy_meV_per_formula_unit": {"r²SCAN+rVV10": 11.8, "r²SCAN": 11.0, "PBEsol": 11.8, "LDA": 13.4}, "antipolar_shift_near_halfway_A": {"r²SCAN+rVV10": -0.01, "r²SCAN": -0.01, "PBEsol": -0.01, "LDA": 0.0}, "r²SCAN+rVV10": {"polarisation_normal_to_the_film_uC_per_cm2": 24.7, "anions'_mean_travel_against_the_cations_A": 0.487, "effective_charge_of_an_anion_over_that_travel_e": -1.96, "images": {"charge_switched_uC_per_cm2": [0.0, 6.2, 12.1, 19.6, 26.4, 32.0, 36.9, 44.6, 50.2, 58.5, 67.1, 79.1, 86.9], "energy_meV_per_formula_unit": [0.0, 3.9, 11.1, 16.6, 11.5, 7.6, 5.1, 10.4, 20.2, 25.8, 17.1, 11.8], "largest_force_left_eV_per_A": 0.07}}, "top": {"r²SCAN+rVV10": {"a_b_c_A": [5.293, 5.113, 5.114], "angles_deg": [91.5, 91.7, 91.4], "volume_per_cation_site_A3": 34.57, "by_element": {"Zn": {"coordination": 4.1, "bond_A": 2.019, "bader_charge_e": 1.36}, "Zr": {"coordination": 6.1, "bond_A": 2.135, "bader_charge_e": 2.69}, "O": {"coordination": 3.1, "bond_A": 2.135, "bader_charge_e": -1.34}}, "mean_anion_shifts_from_fluorite_A": {"tetragonal_along_a": 0.33, "polar_along_c": -0.128, "antipolar_along_c": 0.118}, "mean_stress_in_the_plane_GPa": 4.0}, "gap_eV": {"r²SCAN+rVV10": 4.1, "HSE06": 5.26}}}, "across the cation planes": {"motion": "The threefold oxygens go on through a plane of cations, by the Pbcm structure. That moves charge the opposite way to the other two routes.", "barrier_meV_per_formula_unit": {"r²SCAN+rVV10": 139.2, "r²SCAN": 149.8, "PBEsol": 140.3, "LDA": 141.3, "HSE06": 167.8}, "polarisation_uC_per_cm2": {"r²SCAN+rVV10": 70.3, "r²SCAN": 72.1, "PBEsol": 70.0, "LDA": 69.5}, "steepest_slope_as_a_field_there_and_back_MV_per_cm": {"r²SCAN+rVV10": [14.5, 13.6], "r²SCAN": [15.0, 14.3], "PBEsol": [14.7, 14.0], "LDA": [16.0, 14.4]}, "reversed_state's_energy_meV_per_formula_unit": {"r²SCAN+rVV10": -1.7, "r²SCAN": -2.3, "PBEsol": -2.0, "LDA": -1.5}, "r²SCAN+rVV10": {"polarisation_normal_to_the_film_uC_per_cm2": 40.0, "anions'_mean_travel_against_the_cations_A": 0.772, "effective_charge_of_an_anion_over_that_travel_e": -2.0, "images": {"charge_switched_uC_per_cm2": [0.0, 8.9, 20.4, 34.5, 50.7, 68.7, 87.2, 104.6, 119.6, 131.6, 140.5], "energy_meV_per_formula_unit": [0.0, 8.5, 36.1, 79.7, 121.1, 138.6, 121.3, 80.3, 36.5, 7.0, -1.7], "largest_force_left_eV_per_A": 0.06}}, "top": {"r²SCAN+rVV10": {"a_b_c_A": [5.338, 5.052, 5.074], "angles_deg": [92.6, 91.7, 91.5], "volume_per_cation_site_A3": 34.14, "by_element": {"Zn": {"coordination": 4.9, "bond_A": 2.075, "bader_charge_e": 1.36}, "Zr": {"coordination": 6.0, "bond_A": 2.136, "bader_charge_e": 2.67}, "O": {"coordination": 3.1, "bond_A": 2.124, "bader_charge_e": -1.34}}, "mean_anion_shifts_from_fluorite_A": {"tetragonal_along_a": 0.339, "polar_along_c": 0.615, "antipolar_along_c": 0.616}, "mean_stress_in_the_plane_GPa": 7.5}, "gap_eV": {"r²SCAN+rVV10": 3.76, "HSE06": 4.84}}}}, "easiest_uniform_route": {"r²SCAN+rVV10": "by the tetragonal structure", "r²SCAN": "by the tetragonal structure", "LDA": "by the tetragonal structure", "HSE06": "by the tetragonal structure"}, "lowest_free_path_found": {"search": "PET-MAD relaxed 14 paths, towards 3 reversed states. The one that was kept, by its r²SCAN+rVV10 top, began as the route by the tetragonal structure, taken as a moving front. It has 2 high summits in PET-MAD, of which r²SCAN+rVV10 refined 1.", "barrier_meV_per_formula_unit": {"r²SCAN+rVV10": 9.9, "r²SCAN": 10.3, "PBEsol": 9.3, "LDA": 4.8, "HSE06": 10.7}, "r²SCAN+rVV10": {"barrier_eV_per_cell": 0.32, "barrier_over_the_lowest_uniform_one": 0.62, "rows_of_oxygen_at_the_top": {"under a fifth of the way": 1, "on their way": 7, "over four fifths of the way": 0}}, "top": {"r²SCAN+rVV10": {"a_b_c_A": [5.263, 5.117, 5.112], "angles_deg": [91.4, 92.1, 91.7], "volume_per_cation_site_A3": 34.37, "by_element": {"Zn": {"coordination": 4.0, "bond_A": 2.001, "bader_charge_e": 1.35}, "Zr": {"coordination": 6.3, "bond_A": 2.142, "bader_charge_e": 2.69}, "O": {"coordination": 3.2, "bond_A": 2.139, "bader_charge_e": -1.34}}, "mean_anion_shifts_from_fluorite_A": {"tetragonal_along_a": 0.313, "polar_along_c": 0.117, "antipolar_along_c": 0.088}, "mean_stress_in_the_plane_GPa": 3.7}, "gap_eV": {"r²SCAN+rVV10": 4.27, "HSE06": 5.43}}}, "changes": {"from": "ZrO2 with Zn on 3.12% of the cation sites and compensating vacancies on 1.56% of the O sites, as a (111) film at 0% biaxial strain", "the barrier to uniform reversal by the tetragonal structure, in meV per formula unit": {"r²SCAN+rVV10": -13.5, "r²SCAN": -14.7, "HSE06": -15.4, "methods_agree_on_the_sign": "yes"}, "the barrier to uniform reversal with the layers changing roles, in meV per formula unit": {"r²SCAN+rVV10": -14.5, "r²SCAN": -14.1, "PBEsol": -13.8, "HSE06": -14.1, "methods_agree_on_the_sign": "yes"}, "the barrier to uniform reversal across the cation planes, in meV per formula unit": {"r²SCAN+rVV10": 13.5, "PBEsol": 10.8, "LDA": 13.2, "HSE06": 11.8, "methods_agree_on_the_sign": "yes"}, "the barrier on the lowest free path found, in meV per formula unit": {"r²SCAN+rVV10": -15.1, "r²SCAN": -14.7, "PBEsol": -14.9, "LDA": -14.8, "HSE06": -14.1, "methods_agree_on_the_sign": "yes"}, "the polarisation that reverses by the tetragonal structure, in μC/cm²": {"r²SCAN+rVV10": -6.2, "r²SCAN": -6.8, "PBEsol": -5.9, "LDA": -5.6, "methods_agree_on_the_sign": "yes"}, "the polarisation that reverses across the cation planes, in μC/cm²": {"r²SCAN+rVV10": 4.3, "r²SCAN": 4.6, "PBEsol": 4.1, "LDA": 3.6, "methods_agree_on_the_sign": "yes"}}, "r²SCAN+rVV10_structure_at_the_top_by_the_tetragonal_structure": {"cell_A": [[10.55, -0.099, -0.148], [-0.188, 10.22, -0.148], [-0.188, -0.099, 10.245]], "fractional_positions": {"Zn": "0.0093 0.0169 0.0454", "Zr": "0.9880 0.0031 0.5288; 0.0098 0.2396 0.2724; 0.0075 0.2374 0.7810; 0.9931 0.5028 0.0263; 0.9914 0.4942 0.5161; 0.0104 0.7549 0.2670; 0.0197 0.7279 0.7615; 0.2574 0.0011 0.2719; 0.2547 0.0034 0.7798; 0.2414 0.2432 0.0276; 0.2335 0.2450 0.5316; 0.2534 0.5043 0.2780; 0.2614 0.5034 0.7831; 0.2392 0.7477 0.0275; 0.2389 0.7483 0.5264; 0.4917 0.0103 0.0287; 0.4826 0.0181 0.5287; 0.5033 0.2587 0.2753; 0.5104 0.2593 0.7749; 0.4894 0.5126 0.0351; 0.4868 0.5168 0.5314; 0.5104 0.7562 0.2788; 0.5211 0.7537 0.7792; 0.7578 0.9962 0.2566; 0.7406 0.0108 0.7562; 0.7454 0.2352 0.0170; 0.7408 0.2437 0.5104; 0.7567 0.4947 0.2619; 0.7595 0.5019 0.7646; 0.7439 0.7397 0.0273; 0.7494 0.7448 0.5171", "O": "0.1521 0.1275 0.1594; 0.0963 0.1115 0.4004; 0.1382 0.1101 0.6518; 0.1011 0.1063 0.9018; 0.0851 0.3613 0.1246; 0.1622 0.3609 0.3799; 0.0744 0.3474 0.6203; 0.1709 0.3483 0.8698; 0.1437 0.6185 0.1460; 0.0966 0.6157 0.3935; 0.1448 0.6123 0.6492; 0.1099 0.6046 0.8947; 0.0960 0.8654 0.1256; 0.1693 0.8558 0.3711; 0.0834 0.8508 0.6164; 0.1606 0.8497 0.8673; 0.3955 0.1345 0.1502; 0.3449 0.1365 0.4020; 0.3866 0.1440 0.6525; 0.3527 0.1326 0.9042; 0.3371 0.3913 0.1306; 0.4139 0.3981 0.3773; 0.3289 0.3986 0.6260; 0.4183 0.3958 0.8786; 0.3920 0.6360 0.1577; 0.3474 0.6348 0.4058; 0.3955 0.6439 0.6572; 0.3576 0.6354 0.9088; 0.3444 0.8909 0.1261; 0.4172 0.8953 0.3768; 0.3307 0.9008 0.6226; 0.4196 0.8921 0.8737; 0.6451 0.1165 0.1427; 0.5922 0.1239 0.3952; 0.6360 0.1321 0.6415; 0.5985 0.1163 0.8917; 0.5869 0.3627 0.1226; 0.6635 0.3621 0.3701; 0.5818 0.3756 0.6284; 0.6755 0.3549 0.8668; 0.6420 0.6196 0.1537; 0.5957 0.6277 0.4062; 0.6498 0.6311 0.6521; 0.6072 0.6158 0.9021; 0.5941 0.8638 0.1248; 0.6710 0.8622 0.3736; 0.5889 0.8797 0.6324; 0.6869 0.8601 0.8751; 0.8913 0.1344 0.1431; 0.8481 0.1232 0.3933; 0.8852 0.1311 0.6413; 0.8498 0.1267 0.8854; 0.8351 0.3914 0.1116; 0.9096 0.3798 0.3666; 0.8282 0.3918 0.6143; 0.9210 0.3956 0.8648; 0.8930 0.6289 0.1450; 0.8455 0.6219 0.3959; 0.8978 0.6235 0.6391; 0.8640 0.6520 0.8892; 0.8490 0.8802 0.1263; 0.9124 0.8768 0.3853; 0.8464 0.8793 0.6508"}}, "run_times": ["tighter r²SCAN+rVV10 relaxations of the phases in our DFT code, 6 runs (95 atoms): 47 to 82 s each on 8 vCPUs (AMD EPYC, AMD EPYC 9755).", "one route's r²SCAN+rVV10 relaxations and elastic bands in our DFT code, with starts and steps from PET-MAD, 3 runs (95 atoms): 1,012 to 1,448 s each on 8 vCPUs (AMD EPYC 9755).", "a search for paths with PET-MAD, and its r²SCAN+rVV10 saddles in our DFT code, 2 runs (95 atoms): 820 to 962 s each on 16 vCPUs (Intel Xeon 6975P-C).", "r²SCAN+rVV10 single points in our DFT code, with a search for lower electronic states and Bader charges (95 atoms): 1,672 s on 8 vCPUs (AMD EPYC 9755).", "the phases, bands and saddle relaxed again in r²SCAN, in our DFT code, with steps from PET-MAD (95 atoms): 1,487 s on 8 vCPUs (AMD EPYC 9755).", "tighter r²SCAN relaxations of the phases in our DFT code (95 atoms): 282 s on 8 vCPUs (AMD EPYC 9755).", "r²SCAN single points in our DFT code, with a search for lower electronic states (95 atoms): 847 s on 8 vCPUs (AMD EPYC 9755).", "the phases, bands and saddle relaxed again in PBEsol, in our DFT code, with steps from PET-MAD (95 atoms): 1,537 s on 8 vCPUs (AMD EPYC 9755).", "tighter PBEsol relaxations of the phases in our DFT code (95 atoms): 156 s on 8 vCPUs (AMD EPYC 9755).", "PBEsol single points in our DFT code, with a search for lower electronic states (95 atoms): 155 s on 8 vCPUs (AMD EPYC 9755).", "the phases, bands and saddle relaxed again in LDA, in our DFT code, with steps from PET-MAD (95 atoms): 1,602 s on 8 vCPUs (AMD EPYC 9755).", "tighter LDA relaxations of the phases in our DFT code (95 atoms): 176 s on 8 vCPUs (AMD EPYC 9755).", "LDA single points in our DFT code, with a search for lower electronic states (95 atoms): 146 s on 8 vCPUs (AMD EPYC 9755).", "HSE06 single points in our DFT code, with a search for lower electronic states (95 atoms): 64 s on one H100.", "r²SCAN+rVV10 single points in our DFT code, with a search for lower electronic states and Berry phases (95 atoms): 2,371 s on 8 vCPUs (AMD EPYC 9755).", "r²SCAN single points in our DFT code, with a search for lower electronic states and Berry phases (95 atoms): 1,678 s on 8 vCPUs (AMD EPYC 9755).", "PBEsol single points in our DFT code, with a search for lower electronic states and Berry phases (95 atoms): 404 s on 8 vCPUs (AMD EPYC 9755).", "LDA single points in our DFT code, with a search for lower electronic states and Berry phases (95 atoms): 440 s on 8 vCPUs (AMD EPYC 9755)."]}